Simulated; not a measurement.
{"formula": "SrYCuTe2Se", "space_group": "Cmcm", "property": "large polarons", "method": {"name": "r²SCAN+rVV10, by Fröhlich's model and Feynman's solution of it, from the band masses, the Born charges and the vibrations at Γ, with the response to a field in r²SCAN", "program": "dft", "known_error": "In our tests on six simple semiconductors and halides, the electrons' coupling lay within 20% of the value that follows from measurements in five (listed by Devreese, arXiv:cond-mat/0004497) and was half of it in CuCl (whose measured phonon we took from memory), and holes, edges of d or f bands and compounds of Pb, Bi or Po weren't tested."}, "notes": ["Spin–orbit coupling is left out. Where an edge is made of the levels of Te or Se, other than s levels, it can change that carrier's mass severalfold, and the other values change with the mass.", "Masses are in electron masses, at the polar phonons' energy from each band edge, and α is the Fröhlich coupling. The model leaves out short-range forces, which can trap a carrier whatever its α.", "Here k is in the reciprocal vectors of the cell that is given.", "The remaining notes are on the crystal's structure and ground state.", "r²SCAN+rVV10 puts Cu's and Ag's filled d levels too high, so such a compound's gap is typically 0.6 to 1.1 eV too narrow, and can close.", "With spin–orbit coupling a gap in r²SCAN+rVV10 is usually too narrow, so it needn't be nearer the real one than the gap without."], "caution": "Some of these results are doubtful; see the notes after them.", "structure": {"cell": {"a": 4.257, "b": 14.279, "c": 10.74}, "sites": [["Sr", "4c", 0, 0.2684, 0.25], ["Y", "4a", 0, 0, 0], ["Cu", "4c", 0, 0.5256, 0.25], ["Te", "8f", 0, 0.3551, 0.5647], ["Se", "4c", 0, 0.9302, 0.25]], "relaxed_in": "r²SCAN+rVV10", "starting_structure": "a calculated one from the Open Quantum Materials Database"}, "values": {"electron_frohlich_coupling": 1.07, "electron_polaron_binding_meV": 24, "electron_polaron_mass_m_e": 0.62, "hole_frohlich_coupling": 1.03, "hole_polaron_binding_meV": 23, "hole_polaron_mass_m_e": 0.6, "mean_longitudinal_polar_phonon_meV": 22}, "ground_state": {"method": "r²SCAN+rVV10", "program": "dft", "energy_above_hull_meV_per_atom": 8, "magnetic_order": "none"}, "notes_on_the_results": {"notes": ["ε∞ is 8.06 and ε₀ is 15.2, and 1/ε∞ − 1/ε₀, as a mean over directions, is 0.0583. The longitudinal polar modes that screen most lie between 14 and 26 meV.", "Electrons, at the zone-boundary point k = (0, 1, 0): the conductivity mass is 0.50, and α uses ⟨√m⟩² = 0.53. Summed over the polar modes, α is 1.07, and with a mean phonon of 22 meV the length √(ħ/2mω) is 18.1 Å. The polaron is bound by 23.9 meV, and its mass is 0.62.", "Holes, at Γ: the conductivity mass is 0.48, and α uses ⟨√m⟩² = 0.49, over 2 bands. Summed over the polar modes, α is 1.03, and with a mean phonon of 22 meV the length √(ħ/2mω) is 18.8 Å. The polaron is bound by 22.9 meV, and its mass is 0.60. With the band's anisotropy, the coupling adds to the polaron's mass, to first order, as α = 1.23 would in a round band. By direction and band, the masses run from about 0.16 to 1.7 or more, so one mass stands for them only roughly.", "Each band within 0.12 eV of an edge is calculated out to 0.4 Å⁻¹ from it, and interpolated smoothly between the calculated directions. The conductivity mass is from the carriers' mean squared speed in those bands, by Boltzmann's weights. Their kT is set to two fifths of the phonons' energy, so that a parabolic band's current would be carried at that energy.", "For the coupling and the range of masses, a band is taken as a parabola in each direction, which understates α and the polaron's mass where it flattens further out. Where it doesn't reach the phonons' energy, the parabola is fitted where it comes nearest to that, and is rough. In the coupling, a split-off band counts by its Boltzmann factor at 300 K, or is left out if it's over 0.04 eV away and flat in some direction. A polaron's mass is the conductivity mass times the factor that Feynman's whole solution gives for the ellipsoid that best fits its band.", "With so narrow a calculated gap, ε∞ and a light band's mass can be far off, and the polarons' values with them."]}, "run_times": {"this_property": ["r²SCAN+rVV10 finite-difference Γ-point phonons with their ground state (12 atoms, 80 k-points): 1.9 min on 16 vCPUs (AMD EPYC).", "r²SCAN DFPT permittivity and Born charges with their ground state (12 atoms, 80 k-points, 240-point k-mesh for the density and further k-points of its own for the field's response): 2.7 min on 16 vCPUs (AMD EPYC).", "r²SCAN+rVV10 single point with band energies, 2 runs (12 atoms, 80 k-points, bands at 56 k-points): 14 s each on 16 vCPUs (AMD EPYC).", "Together these used 81 vCPU-minutes."]}}